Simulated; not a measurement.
{"formula": "CsHf2(AsO4)3", "space_group": "R-3c", "property": "orbital make-up of the electronic states", "method": {"name": "r²SCAN, with Löwdin's projections of the states", "program": "our DFT code", "known_error": "In our tests on 61 crystals, our DFT code and VASP agreed within 0.05 eV on a centre and 1 point on a share nine times in ten, but another choice of orbitals often changes a share by 10 to 60% of itself, and typically moves a centre by 0.1 eV, or by 0.3 for an early metal's d and 0.7 for a metal's p."}, "notes": ["Our DFT code projects the states on free atoms' orbitals, made orthogonal by Löwdin's method, and our own script averages over energy, so counts and shares are approximate.", "A shell's centre is the mean energy of the middle 80% of its filled states, over all its element's atoms, and its marks are the means around their 10% and 90% points. Its count includes its share of the bonds, so a formally empty shell has one too.", "What a shell has below the lowest energy that is counted, as in the 2s bands of N, O and F, is left out, so its count can be short.", "Energies are from the valence-band top, and states are counted down to −12 eV, or −17 for Cs 5p and As 4s. A shell may have gaps between its marks, so its centre is a mean and needn't be a level. Weight in a distant band can pull a mark far out, and the centre too.", "The shares of the highest filled and the lowest empty state are means over any states that are degenerate with them. Those within 0.3 eV can differ, since a flatter band nearby can outweigh that state.", "The empty d shell of Cs isn't projected on, so the other atoms' shares take in part of that weight.", "These states are calculated without spin–orbit coupling, which would split Cs 5p and Hf 5d.", "The remaining notes are on the crystal's structure and ground state.", "The gap in r²SCAN is typically 20 to 30% too narrow, by our tests."], "caution": "Some of these results are doubtful; see the notes after them.", "values": {"filled_shells": {"Cs 5p": {"electrons_per_atom": 6.0, "centre_eV": -5.43, "lower_mark_eV": -5.7, "upper_mark_eV": -4.1}, "Hf 5d": {"electrons_per_atom": 1.7, "centre_eV": -3.18, "lower_mark_eV": -6.5, "upper_mark_eV": -1.2}, "As 4s": {"electrons_per_atom": 0.5, "centre_eV": -8.17, "lower_mark_eV": -8.6, "upper_mark_eV": -7.5}, "As 4p": {"electrons_per_atom": 1.1, "centre_eV": -4.48, "lower_mark_eV": -5.4, "upper_mark_eV": -2.2}, "O 2p": {"electrons_per_atom": 5.0, "centre_eV": -2.0, "lower_mark_eV": -5.5, "upper_mark_eV": -0.3}}, "shares_within_0.3_eV_of_the_valence_band_top_percent": {"O 2p": 98, "the rest": 1}, "shares_within_0.3_eV_of_the_conduction_band_bottom_percent": {"As 4s": 19, "O 2p": 16, "Hf 5d": 3, "As 4p": 1, "the rest": 61}, "shares_of_the_highest_filled_state_percent": {"O 2p": 99, "the rest": 1}, "shares_of_the_lowest_empty_state_percent": {"As 4s": 18, "O 2p": 13, "Hf 5d": 1, "As 4p": 1, "the rest": 68}}, "structure": {"cell": {"a": 8.869, "c": 25.742}, "sites": [["Cs", "6b", 0, 0, 0], ["Hf", "12c", 0, 0, 0.1514], ["As", "18e", 0.2763, 0, 0.25], ["O", "36f", 0.0317, 0.1993, 0.8964], ["O", "36f", 0.0751, 0.2136, 0.1995]], "relaxed_in": "r²SCAN", "starting_structure": "a calculated one from the Materials Cloud three-dimensional crystals database, as copied in the data set Massive Atomic Diversity"}, "ground_state": {"method": "r²SCAN", "program": "our DFT code", "energy_above_hull_meV_per_atom": 0, "magnetic_order": "none"}, "notes_on_the_results": {"notes": ["The highest energy at which Cs 5p holds most of the states is −5.39 eV, with no empty range between that and the next filled states.", "The rest of the states lies in shells that aren't named, such as most elements' outer s, or in no orbital, as between the atoms. At the conduction-band bottom it is so large that the named shells are a poor description. Most metals' empty p shells aren't projected on, so their neighbours' counts and shares take in part of that weight."]}, "run_times": {"this_property": ["Our DFT code, r²SCAN single point with density of states (36 atoms, 4×4×4 k-mesh, 8×8×8 k-mesh for the density of states): 75 s on 16 vCPUs (AMD EPYC)."]}}